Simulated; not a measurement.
{"formula": "Tm4(Te4O10)(SO4)4", "space_group": "P-1", "property": "band gap under pressure", "method": {"name": "r²SCAN, from cells of slightly less and more volume with the shape and atoms relaxed, at 0 K", "program": "our DFT code", "known_error": "In our tests of r²SCAN on nine mostly stiff crystals without moments, the gap's dE/d ln V was on average 1.0 eV from the measured one and its dE/dP 7 meV per GPa, though a soft crystal's error per GPa can be many times that; none of those tests used our PAW files with 4f in the core."}, "notes": ["With 4f held in the core, the band edges are those of the other electrons, and the real crystal may have a 4f level between them.", "The slopes leave out spin–orbit coupling, which can change them.", "The remaining notes are on the crystal's structure and ground state.", "Tm is calculated as trivalent, with its 4f electrons held in the core, so their moment and levels are left out. Its PAW file is pslibrary's, regenerated with an added f projector that was set by agreement with VASP.", "Tm's empty 4f level may really lie below the conduction band, and narrow the gap.", "The gap in r²SCAN is usually too narrow, unless a real 4f level lies inside it.", "The ground state's values with spin–orbit coupling are our DFT code's without it, plus the changes that VASP finds in r²SCAN, since our DFT code can't add it with our PAW files that hold 4f electrons in the core."], "structure": {"cell": {"a": 5.354, "b": 8.223, "c": 13.249, "alpha": 88.67, "beta": 87.47, "gamma": 72.76}, "sites": [["Tm", "2i", 0.0958, 0.2303, 0.3793], ["Tm", "2i", 0.2339, 0.2257, 0.8737], ["Te", "2i", 0.4495, 0.573, 0.3641], ["Te", "2i", 0.4581, 0.4447, 0.1164], ["S", "2i", 0.1152, 0.0839, 0.1263], ["S", "2i", 0.2684, 0.0779, 0.6211], ["O", "2i", 0.0526, 0.1891, 0.2185], ["O", "2i", 0.1294, 0.5886, 0.1327], ["O", "2i", 0.1034, 0.9835, 0.8925], ["O", "2i", 0.1505, 0.1667, 0.7147], ["O", "2i", 0.1534, 0.1968, 0.0426], ["O", "2i", 0.1498, 0.9443, 0.5978], ["O", "2i", 0.2172, 0.2068, 0.5383], ["O", "2i", 0.2534, 0.5659, 0.5768], ["O", "2i", 0.3092, 0.4016, 0.332], ["O", "2i", 0.3583, 0.944, 0.1391], ["O", "2i", 0.3898, 0.406, 0.9619], ["O", "2i", 0.4086, 0.419, 0.7727], ["O", "2i", 0.4473, 0.9947, 0.3685]], "relaxed_in": "r²SCAN", "starting_structure": "a measured one from the Crystallography Open Database"}, "values": {"gap_slope_with_pressure_meV_per_GPa": -108, "gap_slope_with_log_volume_eV": 2.68, "least_direct_gap_slope_with_log_volume_eV": 2.65, "hydrostatic_bulk_modulus_GPa": 24.9}, "ground_state": {"method": "r²SCAN", "program": "our DFT code", "energy_above_hull_meV_per_atom": 0, "band_gap_eV": 4.28, "band_gap_with_spin_orbit_eV": 4.24, "magnetic_order_without_4f_moments": "none"}, "notes_on_the_results": {"notes": ["With 2% less and more volume (steps of 0.02 in ln V), and the shape and atoms relaxed, the pressure changes by +0.57 and −0.43 GPa, which is a bulk modulus of 24.9 GPa. Each 1% of volume changes a by 0.40%, b by 0.13% and c by 0.40%, and the angles too.", "The r²SCAN gap changes by −50 meV when squeezed and by +57 meV when stretched, so dE/d ln V is 2.68 eV and dE/dP is −107.6 meV per GPa.", "The least direct gap changes by −52 meV when squeezed and by +54 meV when stretched, so its dE/d ln V is 2.65 eV and its dE/dP is −106.4 meV per GPa."]}, "run_times": {"this_property": ["Our DFT code, r²SCAN relaxation in a fixed cell, 11 runs (38 atoms, 84 k-points): from 51 s (4 steps) to 3.5 min (8 steps) on 16 vCPUs, summing to 23 min.", "Our DFT code, r²SCAN single point with band energies, 3 runs (38 atoms, 24 k-points, bands at 59 k-points): 18 to 53 s each on 16 vCPUs, summing to 90 s.", "Together these used 6.4 vCPU-hours."]}}